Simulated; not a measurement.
{"compound": "Re(C5H4NO)(CO)4", "formula": "C9H4NO5Re", "g_per_mol": 392.3, "ligands_with_charges_guessed_from_their_bond_lengths": {"C5H4NO": "[O-]C=C1C=CC=N1, bound by 1 N and 1 O", "CO": "[C-]#[O+], bound by 1 C"}, "crystal": "The start is a measured structure (at 100 K, Mirebeau et al., 2008, doi:10.1021/om800348a; COD 4071734). As it's used here, it's in P2_1/c and is made of molecules, with 4 C9H4NO5Re in a primitive cell.", "method": "Plane-wave PAW DFT in VASP 6.6.1, at 520 eV, without spin–orbit coupling. rev-vdW-DF2 relaxed the crystal, with its cell and in its starting symmetry unless a mode at Γ proved clearly unstable, and the free molecule. r²SCAN-D4, r²SCAN+rVV10 and, in all but the dearest crystals, PBE0-D4 are single points on those structures. The compound is taken to stay this crystal and to evaporate whole: melting, other crystal forms, the loss of a ligand and decomposition weren't calculated, so a value doesn't show that it can be sublimed. Each molecule is in a cube that keeps it over 9 Å from its images, with a dipole correction. The crystal's k-mesh is 3×2×1 for its energies, in a primitive cell of 5.8×10.6×16.5 Å. PBE0's exact exchange is cut off at 7 Å in both phases. No larger or smaller molecule was tried in the vapour. Every method shares rev-vdW-DF2's harmonic vibrations. The crystal has no thermal expansion or disorder, which overstates the entropy of sublimation and the pressure. The gas is ideal, with one conformer and any mirror image. Above its melting point the real pressure is the liquid's, which is lower. The vibrations come from finite differences, of 0.007 Å in the gas and 0.007 Å in the crystal, in a cell of 160 atoms at one k-point, with Phonopy and no dipole–dipole correction. Imaginary modes count as real, and none as under 8 cm⁻¹.", "known_errors": ["In a check against measurements, rev-vdW-DF2 met our marks for enthalpies and temperatures, but missed our mark for changes between like compounds. They're mostly halides, carbonyls, cyclopentadienyls and β-diketonates, with no amide or alkoxide. Some vibrations, single points and gases' shapes were redone after its first scores.", "On 69 measured crystals the enthalpy's mean error was 13% in rev-vdW-DF2, 13% in r²SCAN-D4, 19% in r²SCAN+rVV10 and 11% in PBE0-D4, with biases of +8%, +3%, +17% and +3%. Part of that is the measurements', as two of one compound differ by 13% on average, in the 39 that have several. In rev-vdW-DF2 the change between 92 like pairs was off by 14 kJ/mol (81% of its mean size), with the right sign in 40 of the 53 changes of 10 kJ/mol or more.", "On 29, the kelvins at which a measured pressure is reached were off by 8%, 12%, 8% and 12%, in that order of methods, and the pressures by a mean 1.0, 1.6, 1.0 and 1.7 powers of ten. For the 16 metal-organics, hypothetical packings included, log10 of the calculated pressure over the measured one averaged +1.2, +1.9, +0.1 and +2.4, and 9 M(acac)3's entropies of sublimation were 12 to 20% too high, which r²SCAN+rVV10's high enthalpies offset.", "Hypothetical packings were off by 24% in 25 enthalpies and 15% in 6 temperatures, in rev-vdW-DF2. The worst temperature, ZrBr4's, was off by -44%.", "A second DFT program, our DFT code, repeated 44 early crystals' static energies on the same structures. It differed by a mean 1.5% in r²SCAN+rVV10, but was always lower in rev-vdW-DF2: by 4 to 7% for compounds with carbon, and by up to 18% for halides.", "In small crystals, 680 eV (six tested) or finer grids (five) moved the static energies by 0.6% at most. Another 3 Å on the least vacuum and the mesh's least repeat (eleven) moved them by up to 0.3%, or 2% in SbI3. A larger cell for the vibrations moved six crystals' entropies by up to 1.6%, and their lowest optical modes by up to 7%, but in 39 whose first cell had forces of over 0.04 eV/Å it moved the entropy by up to 6%, and in 17 of those a low mode by 10 to 58%. ", "For a random 30 early molecules of over 35 atoms, a longer search of the gas's shapes, from another seed, gained at most 0.6 kJ/mol (0.3% of the static energy). "], "spin": {"net_unpaired_electrons": "0", "about": "No other spin of the crystal's own molecule was calculated."}, "sublimation": [{"change": "Re(C5H4NO)(CO)4, crystal → Re(C5H4NO)(CO)4, gas", "static_energy_kJ_per_mol": {"rev-vdW-DF2": 89.6, "r²SCAN-D4": 92.4, "r²SCAN+rVV10": 100.6, "PBE0-D4": 95.9, "range": "11.0 kJ/mol, 12% of their mean size"}, "enthalpy_at_298_K_kJ_per_mol": {"rev-vdW-DF2": 84.6, "r²SCAN-D4": 87.4, "r²SCAN+rVV10": 95.6, "PBE0-D4": 90.9, "range": "11.0 kJ/mol, 12% of their mean size"}, "entropy_at_298_K_and_1_bar_J_per_mol_K": 216, "zero_point_change_kJ_per_mol": -3.2}], "vapour_pressure_over_the_crystal": {"°C": [0, 25, 50, 100], "log10_Pa": {"r²SCAN-D4": [-0.4, 1.0, 2.2, 4.0], "r²SCAN+rVV10": [-2.0, -0.5, 0.8, 2.9], "PBE0-D4": [-1.1, 0.4, 1.6, 3.5]}, "K_at_which_it_is_133_Pa_(1_Torr)": {"rev-vdW-DF2": 312, "r²SCAN-D4": 323, "r²SCAN+rVV10": 353, "PBE0-D4": 335, "range": "41 K, 12% of their mean size"}}, "parts_of_the_first_static_energy_kJ_per_mol": {"parting_the_rigid_molecules_in_rev-vdW-DF2": 91.6, "their_relaxing_in_the_gas_in_rev-vdW-DF2": -2.0, "the_D4_term_of_r²SCAN-D4": 58.5, "the_D4_term_of_PBE0-D4": 104.9}, "in_rev-vdW-DF2": {"mean_bonds_Å": {"measured": {"Re–C": 1.973, "Re–O": 2.172, "Re–N": 2.152}, "relaxed_crystal": {"Re–C": 1.968, "Re–O": 2.172, "Re–N": 2.151}, "gas": {"Re–C": 1.969, "Re–O": 2.177, "Re–N": 2.153}}, "crystal": {"density_g_per_cm3": 2.558, "short_contacts_between_molecules_Å": {"O···H": 2.42, "O···C": 3.12, "C···C": 3.43, "Re···C": 4.28}, "lowest_optical_modes_at_Γ_cm-1": "21 21 26 30 34 39 40 40 41 46 54 57", "space_group": "P2_1/c", "hall_symbol": "-P 2ybc", "cell_Å_and_degrees": [5.829, 10.639, 16.456, 90.0, 93.096, 90.0], "fractional_sites": "Re 0.4220 0.3463 0.6625; O 0.1660 0.6072 0.6542; O 0.1017 0.2480 0.5191; O 0.7555 0.4773 0.5494; O 0.7530 0.1127 0.6505; O 0.2051 0.2618 0.7509; N 0.5848 0.3958 0.7786; C 0.2510 0.5091 0.6601; C 0.2258 0.2856 0.5715; C 0.6287 0.4267 0.5914; C 0.6239 0.1939 0.6583; C 0.2742 0.2787 0.8259; C 0.7808 0.4550 0.8951; C 0.5957 0.3834 0.9181; C 0.7673 0.4607 0.8087; C 0.4738 0.3471 0.8449; H 0.1698 0.2381 0.8729; H 0.9134 0.4990 0.9344; H 0.5501 0.3599 0.9794; H 0.8808 0.5102 0.7692"}, "gas": {"Re(C5H4NO)(CO)4": {"search": "The learned potential OrbMol-v2 relaxed 24 shaken starts, with any groups turned, and no other isomer tried. DFT relaxed the shape that it has in the crystal's start, and the potential's lowest. They ended within 0.3 kJ/mol.", "ligand_atoms_at_bonding_distance": "Re has 4 C and 1 N and 1 O", "dipole_D": 3.47, "symmetry_within_0.3_Å": {"symmetry_number": 1}, "lowest_modes_cm-1": "48 52 62 71 77 84 86 89 169 195 228 282", "structure_Å": "Re 0.245 0.157 -0.310; O 2.491 0.946 1.764; O 1.572 2.052 -2.391; O 1.981 -2.265 -1.138; O -1.850 -0.705 -2.508; O -1.099 1.685 0.465; N -0.882 -0.848 1.225; C 1.645 0.668 1.026; C 1.081 1.336 -1.615; C 1.340 -1.335 -0.846; C -1.109 -0.379 -1.683; C -1.875 1.285 1.409; C -1.969 -2.066 2.800; C -2.505 -0.786 2.850; C -0.974 -2.061 1.787; C -1.820 -0.032 1.862; H -2.574 2.019 1.835; H -2.245 -2.921 3.411; H -3.290 -0.419 3.505; H -0.340 -2.883 1.460"}}}, "doubts": ["Some of these results are doubtful; see the notes after them."], "notes_on_the_results": {"doubts": ["Free Re(C5H4NO)(CO)4 wasn't fully relaxed, and has a force of 0.04 eV/Å."]}, "run_times": ["r²SCAN single point on a molecule, to choose its spin, in VASP (20 atoms): 77 s on 16 vCPUs (AMD EPYC).", "rev-vdW-DF2 relaxation of a crystal and its cell in VASP (80 atoms): 1,664 s on 16 vCPUs (AMD EPYC).", "rev-vdW-DF2 force constants of a crystal by finite differences in VASP, 3 runs (160 atoms): 6,823 to 10,371 s each on 16 vCPUs (AMD EPYC, Intel Xeon).", "phonons and free energies from the force constants, in Phonopy (80 atoms): 3 s on 4 vCPUs (Intel Xeon).", "single points on a crystal, up to r²SCAN+rVV10, in VASP (80 atoms): 999 s on 16 vCPUs (AMD EPYC).", "single points on a crystal, up to PBE0, in VASP (80 atoms): 3,157 s on 16 vCPUs (AMD EPYC).", "rev-vdW-DF2 single point on a molecule in its crystal's shape, in VASP (20 atoms): 70 s on 16 vCPUs (Intel Xeon).", "a search of a molecule's shapes, with the learned potential OrbMol-v2 (20 atoms): 35 s on 8 vCPUs (AMD EPYC).", "rev-vdW-DF2 relaxation of a molecule in VASP, 2 runs (20 atoms): 988 to 1,406 s each on 16 vCPUs (AMD EPYC, Intel Xeon).", "rev-vdW-DF2 force constants of a molecule by finite differences in VASP, 2 runs (20 atoms): 1,946 to 2,160 s each on 16 vCPUs (AMD EPYC, Intel Xeon).", "single points on a molecule, up to r²SCAN+rVV10, in VASP (20 atoms): 343 s on 16 vCPUs (AMD EPYC).", "single points on a molecule, up to PBE0, in VASP (20 atoms): 172 s on 16 vCPUs (AMD EPYC)."]}